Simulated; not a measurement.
{"formula": "HfCrAl", "space_group": "Amm2", "property": "relaxed structure and formation energy", "method": {"name": "r²SCAN", "program": "dft", "known_error": "On magnetic metals in our tests, it missed measured formation enthalpies by 0.08 eV per atom and volumes by 2% on average. Its competing phases and elements may have used any of our builds. Put on one zero, their energies agreed within 0.13 meV per atom in nine of ten, but about one magnetic run in fifty ended in another state."}, "notes": ["A learned potential took the relaxation's first steps, and DFT finished it. No distortion of lower symmetry was looked for, except any that an order of spins or orbitals brings, so the crystal may be unstable against one.", "The values with spin–orbit coupling rest on a further run, with no atom moved and the spins started along c. All the others leave it out.", "The hull is built from a list of measured and predicted phases of these elements, in the same method. Most of those were relaxed by a learned potential and then loosely by DFT, which in a few left the potential's cell as it was.", "In our tests the cohesive energies of 22 transition metals missed by 0.4 eV per atom on average, and a compound carries its elements' errors in proportion.", "The states at the Fermi level are averaged over about 0.1 eV.", "A label such as Hf1 counts that element's sites, in the structure's order.", "The formation energy is relative to hcp Hf, antiferromagnetic bcc Cr and fcc Al.", "Our list of phases has no other structure of this formula, so none was compared.", "r²SCAN puts the magnetic metals Cr, Fe and Co too low in energy beside many of their compounds, so one that has been made can seem unstable, most of all where that element is among its competing phases. In our tests, the formation energies of CoSb, Co₂P, Zr₂Co, HfCo₂, FeGe, FeSi and Cr₃Si lay about 0.1 to 0.2 eV per atom above measured ones, but those of Pt's alloys with Cr or Fe (CrPt₃, FePt, FePt₃ and Fe₃Pt) lay about as far below.", "r²SCAN can give a metal moments that are too large, or that the real one lacks, and can choose the wrong order.", "r²SCAN's large moments on Cr made several metals' volumes over 5% too large in our tests."], "structure": {"cell": {"a": 8.48, "b": 5.352, "c": 8.959}, "sites": [["Hf", "4c", 0.1791, 0, 0], ["Hf", "4c", 0.3085, 0, 0.3332], ["Cr", "2a", 0, 0, 0.4982], ["Cr", "2b", 0.5, 0, 0.8348], ["Cr", "4d", 0, 0.2405, 0.2619], ["Al", "4c", 0.2443, 0, 0.6709], ["Al", "4e", 0.5, 0.243, 0.0794]], "relaxed_in": "r²SCAN", "before_relaxation": {"source": "a calculated one from the Materials Project", "space_group": "Amm2", "cell": {"a": 8.486, "b": 5.134, "c": 8.874}, "sites": [["Hf", "4c", 0.1784, 0, 0], ["Hf", "4c", 0.3089, 0, 0.3368], ["Cr", "2a", 0, 0, 0.494], ["Cr", "2b", 0.5, 0, 0.8391], ["Cr", "4d", 0, 0.2291, 0.2625], ["Al", "4c", 0.2398, 0, 0.6768], ["Al", "4e", 0.5, 0.2453, 0.0841]]}}, "values": {"formation_energy_eV_per_atom": -0.251, "energy_above_hull_meV_per_atom": 65, "cohesive_energy_eV_per_atom": 4.73, "band_gap_eV": 0.0, "states_at_fermi_level_per_eV_per_atom": 0.66, "unenhanced_sommerfeld_coefficient_mJ_per_K2_per_mol_of_atoms": 1.56, "density_g_per_cm3": 8.41, "volume_Å3_per_atom": 16.94, "magnetic_order": "ferrimagnetic", "kind_of_order_is_decided_in_this_method": true, "net_moment_μB_per_formula_unit": 1.18, "formation_energy_with_spin_orbit_eV_per_atom": -0.253, "band_gap_with_spin_orbit_eV": 0.0, "states_at_fermi_level_with_spin_orbit_per_eV_per_atom": 0.65, "dimensions_of_bonding": 3, "is_polar": true, "nearest_neighbours_Å": {"Cr–Cr": 2.48, "Cr–Al": 2.55, "Hf–Cr": 2.96}, "neighbours": {"Hf1": "7 Cr (2 at 2.96, 4 at 3.08 and 1 at 3.10 Å), 5 Al (1 at 3.00, 2 at 3.10 and 2 at 3.13 Å) and 4 Hf (1 at 3.04, 1 at 3.18 and 2 at 3.26 Å)", "Hf2": "5 Cr (2 at 2.99, 1 at 3.00 and 2 at 3.13 Å), 7 Al at 3.06 to 3.09 Å and 4 Hf (1 at 3.18, 1 at 3.25 and 2 at 3.26 Å)", "Cr1": "4 Cr (2 at 2.48 and 2 at 2.74 Å), 2 Al at 2.59 Å and 6 Hf (2 at 3.00 and 4 at 3.08 Å) [icosahedron]", "Cr2": "6 Al (2 at 2.55, 2 at 2.62 and 2 at 2.67 Å) and 6 Hf (2 at 3.10 and 4 at 3.13 Å) [icosahedron]", "Cr3": "4 Cr at 2.48 to 2.78 Å, 2 Al at 2.62 Å and 6 Hf (2 at 2.96, 2 at 2.99 and 2 at 3.08 Å) [icosahedron]", "Al1": "4 Cr (1 at 2.59 and 3 at 2.62 Å), 2 Al at 2.70 Å and 6 Hf at 3.00 to 3.13 Å [icosahedron]", "Al2": "2 Cr at 2.55 and 2.67 Å, 4 Al (1 at 2.60, 2 at 2.70 and 1 at 2.75 Å) and 6 Hf (2 at 3.06, 2 at 3.08 and 2 at 3.10 Å) [icosahedron]"}, "lowest_mixture_of_other_formulas": [{"formula": "Hf6Al7", "space_group": "R-3m", "share_of_atoms": 0.433, "formation_energy_eV_per_atom": -0.489, "structure_is_from": "Alexandria"}, {"formula": "Cr", "share_of_atoms": 0.333}, {"formula": "Hf4Al3", "space_group": "P6/mmm", "share_of_atoms": 0.233, "formation_energy_eV_per_atom": -0.446, "structure_is_from": "the Materials Project"}], "energy_above_that_mixture_meV_per_atom": 65}, "run_times": {"relaxation_and_ground_state": ["r²SCAN single point (12 atoms, 48 k-points, spin-polarised): 1.9 min on 4 vCPUs (Intel Xeon Platinum 8375C).", "r²SCAN relaxation (12 atoms, 180 k-points, spin-polarised, 9 steps): 7 s on one H100 GPU.", "r²SCAN single point, 2 runs (12 atoms): 23 s (256 k-points, light settings) and 1.8 min (480 k-points, spin-polarised) on 4 vCPUs (AMD EPYC).", "r²SCAN single point, 17 runs (spin-polarised): from 12 s (12 atoms, 256 k-points, light settings) to 2.0 min (24 atoms, 240 k-points) on 16 vCPUs (AMD EPYC), summing to 11 min.", "r²SCAN single point (12 atoms, 500 k-points, spin-polarised): 31 s on 16 vCPUs (AMD EPYC).", "r²SCAN relaxation, 3 runs (spin-polarised): from 77 s (24 atoms, 90 k-points, 7 steps) to 2.0 min (12 atoms, 180 k-points, 13 steps) on 16 vCPUs (AMD EPYC), summing to 4.6 min.", "r²SCAN relaxation (24 atoms, 120 k-points, spin-polarised, 8 steps): 55 min on 16 vCPUs (AMD EPYC).", "r²SCAN single point with band energies (12 atoms, 480 k-points, bands at 193 k-points, spin-polarised): 5 s on one H100 GPU.", "r²SCAN single point with density of states (12 atoms, 108 k-points, 864-point k-mesh for the density of states, spin-polarised): 66 s on 4 vCPUs (Intel Xeon 6975P-C).", "r²SCAN+SOC single point with density of states (12 atoms, 108 k-points, 864-point k-mesh for the density of states): 1.7 min on 16 vCPUs (Intel Xeon Platinum 8488C).", "Together these used 20 vCPU-hours and 12 s of an H100."]}}